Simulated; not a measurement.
{"formula": "Mn3Al10", "space_group": "P6_3/mmc", "property": "pair of antisites", "of": {"defect": "Al and Mn on each other's sites", "charge": 0}, "method": {"name": "r²SCAN supercell, relaxed in a fixed cell", "program": "dft", "known_error": "It wasn't checked against measurement; in seven tests a larger cell changed it by up to 0.34 eV, and may change it by more where the two atoms aren't neighbours or leave their sites."}, "notes": ["Two nearby atoms of unlike elements, from among Al and Mn, were exchanged in an antiferromagnetic supercell of 78 atoms that repeats every 10.9 Å, and all atoms were relaxed in the fixed cell.", "An element's sites are numbered in the order in which the structure lists them.", "The remaining notes are on the crystal's structure and ground state.", "r²SCAN can give a metal moments that are too large, or that the real one lacks, and can choose the wrong order."], "values": {"energy_to_exchange_two_nearby_atoms_eV": 1.06}, "structure": {"cell": {"a": 7.517, "c": 7.864}, "sites": [["Mn", "6h", 0.1173, 0.2346, 0.25], ["Al", "2a", 0, 0, 0], ["Al", "6h", 0.4574, 0.9148, 0.25], ["Al", "12k", 0.2041, 0.4082, 0.5632]], "relaxed_in": "r²SCAN", "starting_structure": "a calculated one from the Materials Project"}, "ground_state": {"method": "r²SCAN", "program": "dft", "energy_above_hull_meV_per_atom": 0, "magnetic_order": "antiferromagnetic"}, "notes_on_the_results": {"notes": ["The cheapest pair is Al2–Mn (2.44 Å), whose exchange takes 1.06 eV.", "The mean distance to the atoms that were nearest to each site goes from 2.44 to 2.49 Å with Mn on Al2's site (1 Al and 1 Mn) and from 2.63 to 2.66 Å with Al on Mn's site (3 Mn and 9 Al, which end at 2.46 to 2.81 Å).", "The exchanged atoms' moments: Mn +3.1 μB, against +2.3 on its own site. Each is counted in a sphere whose size follows the atom's shortest bond, so part of a change can come from that. It has a net moment of 0.52 μB.", "A learned potential (PET-OMat) gave DFT its first guesses, and found no other low minimum by pushing the atoms around this pair, leaving aside any in which it goes back. Also relaxed: Al3–Mn (2.71 Å), at the same energy; Al3–Mn (2.74 Å), 0.15 eV higher; Al1–Mn (2.49 Å), 0.49 eV higher."]}, "run_times": {"this_property": ["The learned potential PET-OMat, relaxations of a supercell with an antisite pair (78 atoms, 4 defect positions): 27 s on 16 vCPUs (AMD EPYC).", "r²SCAN relaxation in a fixed cell, 7 runs (78 atoms, 3×3×3 k-mesh, spin-polarised): from 2.3 min to 4.1 min (both of those: 4 steps) on 16 vCPUs (AMD EPYC), summing to 21 min.", "r²SCAN single point, 7 runs (78 atoms, spin-polarised): from 2.0 min (3×3×3 k-mesh) to 9.9 min (175 k-points) on 16 vCPUs (AMD EPYC), summing to 38 min.", "r²SCAN single point (26 atoms, 81 k-points, spin-polarised): 37 s on 4 vCPUs (Intel Xeon 6975P-C).", "r²SCAN single point (26 atoms, 525 k-points, spin-polarised): 10 s on one H100 GPU.", "Together these used 16 vCPU-hours and 10 s of an H100.", "Its runs, timed or not, include those on the perfect crystal."]}}